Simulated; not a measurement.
{"formula": "SrCuNi2F8", "space_group": "Cmmm", "property": "band gap and magnetic moments under pressure", "method": {"name": "r²SCAN+U (U = 2.4 eV on Ni), from cells of slightly less and more volume with the shape and atoms relaxed, at 0 K", "program": "dft", "known_error": "In our tests of r²SCAN on nine mostly stiff crystals without moments, the gap's dE/d ln V was on average 1.0 eV from the measured one and its dE/dP 7 meV per GPa, though a soft crystal's error per GPa can be many times that, and those tests say nothing of a magnet's slopes."}, "notes": ["The remaining notes are on the crystal's structure and ground state.", "r²SCAN+U can choose the wrong magnetic order, or give one to a crystal that really has none."], "caution": "The crystal's structure or ground state is in some doubt; see the notes after the results.", "values": {"gap_slope_with_pressure_meV_per_GPa": -33.3, "gap_slope_with_log_volume_eV": 2.8, "least_direct_gap_slope_with_log_volume_eV": 2.8, "log_moment_slope_with_log_volume": 0.06, "hydrostatic_bulk_modulus_GPa": 84.2}, "structure": {"cell": {"a": 6.753, "b": 7.203, "c": 6.486}, "sites": [["Sr", "2a", 0, 0, 0], ["Cu", "2d", 0, 0, 0.5], ["Ni", "4l", 0, 0.5, 0.2667], ["F", "4i", 0, 0.3326, 0], ["F", "4j", 0, 0.3169, 0.5], ["F", "8o", 0.2044, 0, 0.2913]], "relaxed_in": "r²SCAN+U (U = 2.4 eV on Ni)", "starting_structure": "a calculated one from the Alexandria database"}, "ground_state": {"method": "r²SCAN+U", "program": "dft", "energy_above_hull_meV_per_atom": 98, "band_gap_eV": 1.32, "magnetic_order": "antiferromagnetic"}, "notes_on_the_results": {"notes": ["With 2% less and more volume (steps of 0.02 in ln V), and the shape and atoms relaxed, in the same magnetic order, the pressure changes by +1.79 and −1.58 GPa, which is a bulk modulus of 84.2 GPa. Each 1% of volume changes a by 0.29%, b by 0.52% and c by 0.19%.", "The r²SCAN+U gap changes by −55 meV when squeezed and by +57 meV when stretched, so dE/d ln V is 2.80 eV and dE/dP is −33.3 meV per GPa.", "The gap stays direct, so the least direct gap has nearly the same slope.", "The integral of the spin density's size, which is 0.41 μB per atom, changes by −0.12% when squeezed and by +0.12% when stretched, so d ln m/d ln V is 0.06.", "The remaining notes are on the crystal's structure and ground state.", "The crystal has moments on Cu, which has no U, and in our tests on such compounds the gap in r²SCAN+U was typically a third of HSE06's."]}, "run_times": {"this_property": ["r²SCAN+U relaxation in a fixed cell, 6 runs (24 atoms, 135 k-points, spin-polarised): from 23 s (2 steps) to 2.3 min (4 steps) on 16 vCPUs, summing to 4.8 min.", "r²SCAN+U single point with band energies, 3 runs (24 atoms, 135 k-points, bands at 39 k-points, spin-polarised): 45 to 73 s each on 16 vCPUs (Intel Xeon), summing to 2.8 min.", "Together these used 2.0 vCPU-hours."]}}